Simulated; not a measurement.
{"formula": "CaRhF5", "space_group": "C2/c", "property": "large polarons", "method": {"name": "r²SCAN, by Fröhlich's model and Feynman's solution of it, from the band masses, the Born charges and the vibrations at Γ", "program": "dft", "known_error": "In our tests on six simple semiconductors and halides, the electrons' coupling lay within 20% of the value that follows from measurements in five (listed by Devreese, arXiv:cond-mat/0004497) and was half of it in CuCl (whose measured phonon we took from memory), and holes, edges of d or f bands and compounds of Pb, Bi or Po weren't tested."}, "notes": ["Masses are in electron masses, at the polar phonons' energy from each band edge, and α is the Fröhlich coupling. The model leaves out short-range forces, which can trap a carrier whatever its α.", "Here k is in the reciprocal vectors of the cell that is given.", "The remaining notes are on the crystal's structure and ground state.", "In our tests on compounds of Rh, Ir, Pd, Pt or Au with oxygen or a halogen, the gap in r²SCAN was typically 30 to 50% narrower than HSE06's, which may itself be too wide."], "caution": "Some of these results are doubtful; see the notes after them.", "structure": {"cell": {"a": 9.096, "b": 6.588, "c": 7.59, "beta": 114.59}, "sites": [["Ca", "4e", 0, 0.459, 0.25], ["Rh", "4a", 0, 0, 0], ["F", "4e", 0, 0.0925, 0.25], ["F", "8f", 0.0124, 0.2981, 0.9713], ["F", "8f", 0.2356, 0.0254, 0.6226]], "relaxed_in": "r²SCAN", "starting_structure": "a calculated one from the Alexandria database"}, "values": {"electron_frohlich_coupling": null, "electron_polaron_binding_meV": null, "electron_polaron_mass_m_e": null, "hole_frohlich_coupling": null, "hole_polaron_binding_meV": null, "hole_polaron_mass_m_e": null, "mean_longitudinal_polar_phonon_meV": null}, "ground_state": {"method": "r²SCAN", "program": "dft", "energy_above_hull_meV_per_atom": 33, "magnetic_order": "none"}, "notes_on_the_results": {"notes": ["A vibration at Γ is imaginary, at 33i cm⁻¹, so the crystal would distort. That vibration's kinetic energy is 100% F.", "ε∞ is 2.73. What follows is for the undistorted crystal, and leaves out any vibration that stays imaginary with the long wave's own field. By the others, 1/ε∞ − 1/ε₀, as a mean over directions, is 0.184. The longitudinal polar modes that screen most lie between 26 and 81 meV. One mean stands for them only roughly. Of all this, only ε∞ counts as a value.", "Electrons, at the zone-boundary point k = (1, 0, 0): the conductivity mass is 1.6, and α uses ⟨√m⟩² = 2.8. Summed over the polar modes, α is 5.17, and with a mean phonon of 55 meV the length √(ħ/2mω) is 5.0 Å. The polaron is bound by 305 meV, and its mass is 35. With the band's anisotropy, the coupling is taken to add to the polaron's mass as α = 7.50 would in a round band. By direction and band, the masses run from about 0.69 to 18 or more, so one mass stands for them only roughly. The polaron's mass is unsure, since at so strong a coupling it rises steeply with any error in α, and the carrier may trap itself. None of these numbers for the electrons counts as a value, since the crystal would distort, and since in r²SCAN another valley at Γ, or a flat stretch of the band, lies within 0.05 eV of their edge, and the model leaves that out.", "Holes, at the zone-boundary point k = (1, 0, 0): the conductivity mass is 4.1, and α uses ⟨√m⟩² = 5.8. Summed over the polar modes, α is 7.41, and with a mean phonon of 53 meV the length √(ħ/2mω) is 3.5 Å. The polaron is bound by 467 meV, and its mass is 180. With the band's anisotropy, the coupling is taken to add to the polaron's mass as α = 8.48 would in a round band. By direction and band, the masses run from about 2.6 to 17 or more, so one mass stands for them only roughly. The polaron's binding and mass are unsure, since so strongly coupled a carrier may well trap itself and hop, which a large polaron's model doesn't describe. None of these numbers for the holes counts as a value, since the crystal would distort, and since in r²SCAN another valley at the zone-boundary point k = (0.5, 0.5, 0), or a flat stretch of the band, lies within 0.05 eV of their edge, and the model leaves that out.", "With so narrow a calculated gap, ε∞ and a light band's mass can be far off, and the polarons' values with them."]}, "run_times": {"this_property": ["r²SCAN DFPT Γ-point phonons, permittivity and Born charges with their ground state (14 atoms, 128 k-points, further k-points of its own for the field's response): 81 s on 16 vCPUs (AMD EPYC).", "r²SCAN single point with band energies (14 atoms, 48 k-points, bands at 105 k-points): 6 s on 16 vCPUs (AMD EPYC).", "r²SCAN single point with band energies, 5 runs (14 atoms, 48 k-points): from 7 s to 19 s (both of those: bands at 8 k-points) on 4 vCPUs, summing to 68 s.", "Together these used 28 vCPU-minutes."]}}